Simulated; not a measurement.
{"formula": "Nd(SO4)(OH)", "space_group": "P2_1/c", "property": "point defect", "of": {"defect": "N on O's site", "site": ["O", "4e", 0.198, 0.0687, 0.9488]}, "method": {"name": "HSE06 supercell at one k-point, with the atoms held where r²SCAN left them after a search in PBEsol, and corrected for its size", "program": "VASP 6.6.1, with our DFT code for the band gap and the permittivities, and pydefect 0.10.1 for the correction"}, "notes": ["Only the nearest neighbours are listed, so longer bonds may be left out.", "The remaining notes are on the crystal's structure and ground state.", "Nd is calculated as trivalent, with its 4f electrons held in the core, so their moment and levels are left out. Its PAW file is pslibrary's, regenerated with an added f projector that was set by agreement with VASP.", "The gap in r²SCAN is usually too narrow, but the 4f levels that are left out, above all Pr's and Tb's, can really lie inside a wide gap, and make the real one narrower still."], "caution": "Some of these results are doubtful; see the notes after them.", "structure": {"cell": {"a": 4.491, "b": 12.491, "c": 7.043, "beta": 111.34}, "sites": [["Nd", "4e", 0.1642, 0.0644, 0.3019], ["H", "4e", 0.2101, 0.6543, 0.9742], ["S", "4e", 0.4052, 0.1455, 0.8869], ["O", "4e", 0.198, 0.0687, 0.9488], ["O", "4e", 0.2278, 0.2455, 0.8185], ["O", "4e", 0.2363, 0.5852, 0.0413], ["O", "4e", 0.3014, 0.6654, 0.4386], ["O", "4e", 0.4717, 0.0963, 0.7157]], "relaxed_in": "r²SCAN", "starting_structure": "a measured one from the Crystallography Open Database"}, "values": {"host_band_gap_eV": 7.38, "stable_charges": [3, 2, 1, 0, -1], "transition_levels": [{"charges": "+3/+2", "above_valence_band_eV": 0.66, "below_conduction_band_eV": 6.72}, {"charges": "+2/+1", "above_valence_band_eV": 1.77, "below_conduction_band_eV": 5.61}, {"charges": "+1/0", "above_valence_band_eV": 2.09, "below_conduction_band_eV": 5.29}, {"charges": "0/-1", "above_valence_band_eV": 2.77, "below_conduction_band_eV": 4.61}]}, "ground_state": {"method": "r²SCAN", "program": "our DFT code", "energy_above_hull_meV_per_atom": 0, "magnetic_order_without_4f_moments": "none"}, "notes_on_the_results": {"notes": ["Charges from +3 to −1 were calculated, in a supercell of 128 atoms whose images lie 9.6 Å apart. There, at one mean-value k-point, away from Γ, VASP relaxed 19 defect structures with PBEsol, and then, with r²SCAN, the best at each charge that the defect held. A relaxation stops, often at its first step in the second functional, once it is predicted to gain under 4 meV more in the first or 8 meV in the second, and that gain is counted. One that runs out of steps may have up to 50 meV left. The size correction (after Kumagai and Oba) uses a static permittivity of 7.7 to 10.5 by axis. Of three sites it is on the one that is lowest at a charge of −1, by 0.41 and 0.75 eV in PBEsol. Its other charges were started only there, and on another site its levels may differ. Of the five sites that O has, only three were calculated.", "VASP then ran HSE06 on five of the defect's structures and on the perfect cell, with the atoms held. Those are the states that were stable in r²SCAN or might become so, and the hybrid hasn't tested any other charge. The valence-band top is the perfect cell's highest level, moved by r²SCAN's step from its k-point to the true top, and the gap of 7.4 eV is HSE06's by our DFT code. The 4f electrons of Nd are held in the core, so any band edge, level or trapping that they would bring is left out.", "As the Fermi level rises through the gap, the defect's charge goes from +3 to +2, then +1, then 0, then −1. (+3/+2) lies 0.66 eV above the valence-band top and 6.72 eV below the conduction-band bottom. (+2/+1) lies 1.77 eV above the valence-band top and 5.61 eV below the conduction-band bottom. (+1/0) lies 2.09 eV above the valence-band top and 5.29 eV below the conduction-band bottom. (0/−1) lies 2.77 eV above the valence-band top and 4.61 eV below the conduction-band bottom.", "Counting from the valence-band top, the study from r²SCAN's energies, in the same gap, has (+3/+2) at 0.66 eV; (+2/+1) at 1.78 eV; (+1/0) at 1.85 eV; (0/−1) at 2.82 eV.", "At a charge of −1, it has 1 S at 1.50 Å, where O had 1 S at 1.51 Å. At a charge of 0, with one unpaired electron and 74% of the atoms' spin on one N, it has 1 S at 1.58 Å, where O had 1 S at 1.51 Å. At a charge of +1, it has 1 O at 1.48 Å and 1 S at 1.58 Å, where O had 1 S at 1.51 Å, and lies 1.2 Å off the site, and 2 O atoms have moved 0.8 to 1.0 Å towards the defect's site. At a charge of +2, with one unpaired electron and 86% of the atoms' spin on one N and one O, it has 1 O at 1.33 Å and 1 S at 1.67 Å, where O had 1 S at 1.51 Å, and lies 1.5 Å off the site, and one O atom has moved 1.2 Å towards the defect's site. At a charge of +3, it has 1 O at 1.23 Å, where O had 1 S at 1.51 Å (of which 1 S is now 1.77 Å away), and lies 1.4 Å off the site, and one H atom has moved 1.4 Å off its site.", "At a charge of +3, HSE06 leaves a force of 1.4 eV/Å, net of any in the perfect cell, on an atom, so that state might gain up to some tenths of an eV by relaxing.", "In the study in r²SCAN, the last hole at a charge of +3 is bound hardly more deeply, if at all, than one that traps itself in the perfect crystal, which gains 1.08 eV with its self-interaction avoided. So it may belong or pass to the host, and that charge may not be stable. HSE06 often makes so wide a gap too narrow, by a few tenths of an eV or, in the widest, by over 2 eV, so levels may lie further from one edge or both than is given, and one just inside the true gap may be missed."], "on_the_method": {"known_error": "Only two deep acceptors' levels were checked, which were 0.06 and 0.13 eV deeper than measured."}}, "run_times": {"this_property": ["Our DFT code, r²SCAN single point (32 atoms, 24 k-points): 28 s on 4 vCPUs (Intel Xeon).", "Our DFT code, HSE06 single point with band energies (32 atoms, 12 k-points, bands at 4 k-points): 2.2 min on 16 vCPUs (Intel Xeon).", "Our DFT code, r²SCAN single point with band energies (32 atoms, 56 k-points, bands at 4 k-points): 10 s on 16 vCPUs (Intel Xeon).", "Our DFT code, r²SCAN DFPT Γ-point phonons, permittivity and Born charges with their ground state (32 atoms, 24 k-points): 18 min on 16 vCPUs (Intel Xeon).", "pydefect, finite-size charge corrections, 26 runs: 2 to 5 s each on 4 vCPUs, summing to 72 s.", "Its runs, timed or not, include those on the perfect crystal, and the semilocal search for the defect's structures."]}}